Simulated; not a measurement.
{"formula": "SrTi4O8", "space_group": "C2/m", "property": "effective masses", "method": {"name": "r²SCAN+U without spin–orbit coupling or phonons, as the bare bands' conductivity masses, averaged over each edge's carriers at 300 K", "program": "The DFT code and BoltzTraP2 26.3.1"}, "notes": ["A carrier's mass is the harmonic mean over directions.", "The distance to the next band is the least at one k-point, among the states within 0.1 eV of the edge.", "The moments are held in their order, which a real crystal may have lost at 300 K. Another order, even of nearly the same energy, can halve or double a heavy mass.", "Values are capped at 50 mₑ. A heavier mass is only rough, and the interpolation's noise can make it far too light.", "These masses can depend strongly on the U, and with the same U two codes differed by a quarter in one of our tests. Real carriers in such a crystal may hop as small polarons, which are left out.", "The remaining notes are on the crystal's structure and ground state.", "r²SCAN+U can choose the wrong magnetic order, or give one to a crystal that really has none.", "A U can give moments to a compound with one d electron that really has none, as it does the metal SrVO₃, and VO₂, whose ions really pair.", "With a U, an order of the d orbitals can distort a crystal far more than it really does."], "caution": "Some of these results are doubtful; see the notes after them.", "values": {"electron_mass_mₑ": 2.8, "electron_masses_by_direction_mₑ": {"along b": 1.0, "at 8° from c": 12, "at 8° from the normal to the bc plane": 41}, "electron_density_of_states_mass_mₑ": 4.6, "effective_density_of_conduction_states_at_300_K_per_cm3": 2.5e+20, "distance_to_the_next_conduction_band_of_its_spin_eV": 0.01, "hole_mass_mₑ": 3.8, "hole_masses_by_direction_mₑ": {"along b": 1.7, "at 3° from c": 5.9, "at 3° from the normal to the bc plane": "over 50"}, "hole_density_of_states_mass_mₑ": 4.6, "effective_density_of_valence_states_at_300_K_per_cm3": 2.4e+20, "distance_to_the_next_valence_band_of_its_spin_eV": 0.07}, "structure": {"cell": {"a": 10.42, "b": 5.98, "c": 6.841, "beta": 119.35}, "sites": [["Sr", "2a", 0, 0, 0], ["Ti", "2c", 0, 0, 0.5], ["Ti", "2d", 0, 0.5, 0.5], ["Ti", "4f", 0.25, 0.25, 0.5], ["O", "4i", 0.2201, 0, 0.6626], ["O", "4i", 0.2681, 0, 0.3236], ["O", "8j", 0.0346, 0.2509, 0.3248]], "relaxed_in": "r²SCAN+U (U = 1.4 eV on Ti)", "starting_structure": "a calculated one from the Alexandria database"}, "ground_state": {"method": "r²SCAN+U", "program": "dft", "energy_above_hull_meV_per_atom": 89, "magnetic_order": "antiferromagnetic", "kind_of_order_is_decided_in_this_method": false}, "notes_on_the_results": {"notes": ["Holes: 1.66 mₑ along b, 5.86 at 3° from c and 75 at 3° from the normal to the bc plane, with a harmonic mean of 3.81. Their density-of-states mass, with all bands and valleys, is 4.55 mₑ. At the edge's own wavevector, the next band of its spin lies 0.26 eV lower. Among the states within 0.1 eV of the edge, that vertical distance falls to about 0.07 eV.", "The gap of these bands, 0.69 eV, is well under HSE06's, 1.34, but HSE06 can overstate the gaps of such compounds, so either may be the nearer.", "The magnetic cell is twice as large as the crystal's primitive cell. That folds the bands, so the next band can be the same one, brought from another wavevector.", "The remaining notes are on the crystal's structure and ground state.", "The crystal's relaxation began in space group R-3m with 13 atoms in the primitive cell, and didn't keep that symmetry.", "The magnetic order is undecided, since the states that were compared may fill their orbitals differently.", "Against the structure on which the magnetic orders were first compared, the lowest one's relaxation strains the crystal by up to 1.6% and shifts atoms by up to 0.10 Å."], "on_the_method": {"known_error": "We have no test on magnets or on bands as narrow as its holes', whose masses depend strongly on the functional and the U, and whose real carriers often hop as small polarons."}}, "run_times": {"this_property": ["r²SCAN+U single point with band energies, 5 runs (26 atoms, 128 k-points, spin-polarised): from 68 s (bands at 48 k-points) to 2.6 min (bands at 320 k-points) on 16 vCPUs (AMD EPYC), summing to 11 min.", "BoltzTraP2, band interpolation and Boltzmann transport (26 atoms, 14 bands, 557 irreducible k-points): 7 s on 4 vCPUs (AMD EPYC).", "Together these used 2.9 vCPU-hours."]}}